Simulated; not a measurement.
{"title": "Electromigration: the electrons' wind on Lu as it jumps into a vacancy of LuSi", "method": "Plane-wave PAW DFT, at 570 eV with a Fermi–Dirac smearing of 0.1 eV and no spin–orbit coupling, in a cell of 128 sites at the cold lattice. r²SCAN relaxed this named jump's ends, from shaken starts, and its path, by a nudged elastic band of five images that also tried three routes to the side, and searched its start and top for lower electronic states. Other routes through the crystal weren't searched here. On a spline through that band, and with no further relaxation, 13 images (half of them by symmetry) gave self-consistent Hamiltonians on 4×4×4 k-points, which the program projected on s, p and d orbitals on 2×2×2. The highest energy is that of a parabola through the top three. The wind is from our own script, and not from that program. It sets each Hamiltonian into the infinite crystal, solves for the scattered waves at the Fermi level (broadened by 0.06 eV) to all orders, fills them as a current would with one relaxation time for all, and sums their work on the atom and its yielding neighbours. Between images it interpolates the Hamiltonians by a cubic, and takes more points of that wherever the force peaks. PBEsol, RPBE and LAK take the same path, scaled to each one's own volume of the crystal, and start from the same spin state. This is a jump in the bulk, whereas atoms in a thin line mostly move along its boundaries and faces. LAK's energies aren't given.", "our tests": "From cells of 64 sites to ones of 108 or 125, r²SCAN's K changed by 1 to 11% for the own atoms of Al, Cu and Mo, by 9 µΩ·cm (over half of a value near zero) for Rh's, and by 40% for Ni in NiAl. From about 100 sites to twice as many, it changed by 7% for that jump and by 4% for one of Al in CuAl2. Twice as many images changed it by 2% or less for Mn in Cu and Nb in Al3Nb, by 3 and 12 µΩ·cm (17% and nearly all, of values near zero) for Ir in IrAl and Rh in RhSi, and by 6 to 48% for Co in Cu, Rh, Ir, W and Co2Si, whose electronic state seems to switch on the way. A band of 11 images changed it by at most 5% in five crooked jumps, and twice the broadening raised Mo's by 11%. On unrelaxed jumps in PBEsol, a rough second route through the program's own linear response gave the force at the top within about 15% in Cu and Al and 35% in Mo. The single relaxation time is untested, and matters most where electrons and holes nearly cancel.", "lab check": "This method missed its lab check. Against 14 firmly measured effective charges times resistivities, nearly all in noble or simple metals, the main method had the wrong sign in 1 (sodium, whose cold cell distorted), and erred by a factor of 1.7 on average, with a wrong sign counted as tenfold. Against 14 less certain ones it had the wrong sign in 4, and the factor was 3.3. In transition metals its sign was wrong in 3 of 4. Most measurements include the direct force, and laboratories differ severalfold. We found none for Ru, Mo, Rh, Ir, W or a compound.", "host": {"formula": "LuSi", "structure": "CrB type", "space group": "Cmcm (63)", "a, b and c in r²SCAN, Å": [4.134, 10.233, 3.75]}, "jump": {"sites": "from the Lu site to another", "length, Å": 3.75, "in units of a, b and c": [0.0, 0.0, -1.0], "its path, in r²SCAN": "With its copies this jump leads only along chains."}, "result": {"about": "K is the current's work over the whole jump, divided by the jump's length, the charge e and the current density. It's negative where the atom is pushed along the electrons' flow, towards the anode, and K over the metal's resistivity is the wind's part of this jump's effective charge Z*. The field's direct force isn't in it. An element's measured Z* combines all the jumps that carry it through the crystal, and a solute's also has the flow of vacancies around it.", "the wind's coefficient K, in µΩ·cm, for a current along the jump": {"r²SCAN": -213, "PBEsol": -215, "RPBE": -213, "LAK": -217}, "K with the Fermi level 0.05 eV lower and higher, in r²SCAN": [-209, -220], "direction": "As calculated, with the current along the jump, the wind pushes it along the electrons' flow in each method, and their range is 2% of their mean. K's real sign may be the opposite, since this method often had the wrong sign against the few, uncertain measurements in transition metals.", "the size of its mean force at 10 MA/cm², in r²SCAN, eV/µm": 0.21, "the highest energy over the start, with no current, eV": {"r²SCAN": 3.46, "PBEsol": 3.39, "RPBE": 3.24}, "rates": {"about": "The common logarithm of (kT/h) exp(−E/kT), per second, for this jump once the vacancy is there, with the highest energy as E. The prefactor is assumed, so it may be a power of ten or two off. In our tests, larger cells changed such barriers by up to 7%, or by up to about 2.5 powers of ten at 105 °C.", "105 °C": {"r²SCAN": -33.2, "PBEsol": -32.3, "RPBE": -30.3}, "400 °C": {"r²SCAN": -12.8, "PBEsol": -12.2, "RPBE": -11.1}}}, "along the path, in r²SCAN": {"the atom's progress along the jump at each image, Å": [-0.01, 0.24, 0.52, 0.84, 1.18, 1.53, 1.88, 2.22, 2.56, 2.91, 3.23, 3.51, 3.76], "energy at each image, eV": [0.0, 0.23, 0.88, 1.85, 2.79, 3.32, 3.46, 3.32, 2.79, 1.85, 0.88, 0.23, 0.0], "K in each stretch between images, µΩ·cm": [-125, -116, -152, -248, -306, -281, -282, -305, -249, -152, -116, -125], "its nearest atoms in r²SCAN, Å": {"at the start": ["2 Si at 2.85", "1 Si at 2.86", "2 Si at 2.87", "2 Si at 3.05", "1 Lu at 3.41"], "at the top": ["2 Si at 2.60", "2 Lu at 2.91", "2 Si at 2.98"]}, "the whole defect's resistivity, µΩ·cm per at.%": {"by our script, with Ziman's formula, along the jump": {"at the start": 11.7, "at the middle image": 15.7}, "at the start, as a mean over directions": {"by that formula": 45.6, "by the program's own solver, in r²SCAN": 43.2}}}, "series": ["The electrons' wind on the host atoms in conductors for wiring"], "structures, in r²SCAN": {"crystal": {"primitive vectors, Å": [[0.0, 0.0, -3.7496], [-4.1341, 0.0, 0.0], [-2.0671, 5.1165, 0.0]], "atoms, Å": ["Lu -4.1341 1.4368 -2.8122", "Lu -2.0671 3.6797 -0.9374", "Si -4.1341 4.3125 -2.8122", "Si -2.0671 0.804 -0.9374"], "supercell, in primitive vectors": [[4, 0, 0], [-2, -1, -2], [-2, 3, -2]]}, "the jump's two sites, Å": [[-4.1341, 1.4368, -2.8122], [-4.1341, 1.4368, -6.5619]], "the atom and its nearest at the start, from its first site": ["Lu -0.001 -0.005 0.009", "Si -2.067 -0.635 1.868", "Si 2.068 -0.635 1.868", "Si -2.026 -0.661 -1.908", "Si 0 2.86 -0.024", "Si 2.027 -0.661 -1.908", "Si -2.08 -2.236 -0.01", "Si 2.078 -2.236 -0.009", "Lu 0 -2.83 -1.897", "Lu 0 -2.878 1.875", "Lu -2.061 2.237 1.87", "Lu 2.062 2.237 1.87", "Lu -2.054 2.221 -1.893", "Lu 2.054 2.222 -1.893", "Lu -0.001 -0.003 3.748", "Lu -4.127 -0.003 -0.017", "Lu 4.126 -0.003 -0.017", "Si 0 2.881 3.748", "Si 0 2.926 -3.751"], "the atom and its nearest at the top, from its first site": ["Lu 0.001 0.482 -1.875", "Si -2.275 -0.786 -1.875", "Si 2.275 -0.788 -1.875", "Lu -2.228 2.358 -1.875", "Lu 2.227 2.361 -1.875", "Si 0 2.869 -0.097", "Si 0 2.869 -3.653", "Lu 0 -2.846 -1.875", "Si 2.111 -2.279 0.012", "Si 2.111 -2.279 -3.761", "Si -2.112 -2.279 0.011", "Si -2.112 -2.279 -3.761", "Si 0 4.543 -1.875", "Si -2.04 -0.665 1.832", "Si -2.04 -0.665 -5.582", "Si 2.04 -0.665 1.832", "Si 2.041 -0.665 -5.582", "Lu -2.052 2.211 1.815", "Lu -2.052 2.211 -5.565", "Lu 2.053 2.212 1.816", "Lu 2.053 2.212 -5.565"]}, "run_times": ["r²SCAN relaxation of the perfect crystal (4 atoms): 30 s on 8 vCPUs (AMD EPYC).", "r²SCAN relaxations and nudged elastic band in the DFT code, in which at least one calculation stopped for want of memory (127 atoms): 5,260 s on 16 vCPUs (Intel Xeon 6975P-C).", "r²SCAN relaxations and nudged elastic band in the DFT code (127 atoms): 224 s on one H100.", "r²SCAN single points along a jump, with their models in local orbitals, in the DFT code (127 atoms): 6,940 s on 32 vCPUs (Intel Xeon).", "PBEsol stresses of the perfect crystal, for its volume, in the DFT code (4 atoms): 55 s on 8 vCPUs (AMD EPYC).", "PBEsol single points along a jump, with their models in local orbitals, in the DFT code (127 atoms): 3,144 s on 32 vCPUs (Intel Xeon).", "RPBE stresses of the perfect crystal, for its volume, in the DFT code (4 atoms): 52 s on 8 vCPUs (AMD EPYC).", "RPBE single points along a jump, with their models in local orbitals, in the DFT code (127 atoms): 6,395 s on 32 vCPUs (AMD EPYC 9755).", "LAK stresses of the perfect crystal, for its volume, in the DFT code (4 atoms): 60 s on 8 vCPUs (AMD EPYC).", "LAK single points along a jump, with their models in local orbitals, in the DFT code (127 atoms): 3,374 s on 32 vCPUs (Intel Xeon).", "r²SCAN residual resistivity in the DFT code (127 atoms): 556 s on 16 vCPUs (Intel Xeon)."]}